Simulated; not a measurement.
{"formula": "TaMo", "space_group": "P2_1/m", "property": "orbital make-up of the electronic states", "method": {"name": "r²SCAN, with Löwdin's projections of the states", "program": "our DFT code", "known_error": "In our tests on 61 crystals, our DFT code and VASP agreed within 0.05 eV on a centre and 1 point on a share nine times in ten, but another choice of orbitals often changes a share by 10 to 60% of itself, and typically moves a centre by 0.1 eV, or by 0.3 for an early metal's d and 0.7 for a metal's p."}, "notes": ["Our DFT code projects the states on free atoms' orbitals, made orthogonal by Löwdin's method, and our own script averages over energy, so counts and shares are approximate.", "A shell's centre is the mean energy of the middle 80% of its filled states, over all its element's atoms, and its marks are the means around their 10% and 90% points. Its count includes its share of the bonds, so a formally empty shell has one too.", "Energies are from the Fermi level, and states are counted down to −17 eV. A shell may have gaps between its marks, so its centre is a mean and needn't be a level. Weight in a distant band can pull a mark far out, and the centre too.", "Densities of states are of both spins, and are converged to about 5%, except beside narrow peaks and in dips. Those at the Fermi level are averaged over about 0.1 eV, so beside a steep edge they take in its tail.", "The rest of the states lies in shells that aren't named, such as most elements' outer s, or in no orbital, as between the atoms. Most metals' empty p shells aren't projected on, so their neighbours' counts and shares take in part of that weight.", "These states are calculated without spin–orbit coupling, which would split Ta 5d."], "structure": {"cell": {"a": 5.409, "b": 4.527, "c": 5.524, "beta": 99.31}, "sites": [["Ta", "2e", 0.1188, 0.25, 0.1866], ["Ta", "2e", 0.6384, 0.25, 0.4395], ["Mo", "2e", 0.1306, 0.25, 0.6907], ["Mo", "2e", 0.6128, 0.25, 0.9344]], "relaxed_in": "r²SCAN", "starting_structure": "a calculated one from the Alexandria database"}, "values": {"filled_shells": {"Ta 5d": {"electrons_per_atom": 3.9, "centre_eV": -2.15, "lower_mark_eV": -4.1, "upper_mark_eV": -0.6}, "Mo 4d": {"electrons_per_atom": 5.3, "centre_eV": -2.15, "lower_mark_eV": -4.1, "upper_mark_eV": -0.7}}, "states_at_the_fermi_level_per_eV_per_atom": 0.53, "mean_states_per_eV_per_atom_in_ranges_from_the_fermi_level": {"−1.5 to 0 eV": 1.19, "−0.3 to 0 eV": 0.65, "0 to 0.3 eV": 0.48, "0 to 1.5 eV": 0.45}, "shares_at_the_fermi_level_percent": {"Ta 5d": 41, "Mo 4d": 38, "the rest": 21}, "states_at_the_fermi_level_per_eV_per_atom_of_its_element": {"Ta 5d": 0.43, "Mo 4d": 0.4}}, "ground_state": {"method": "r²SCAN", "program": "our DFT code", "energy_above_hull_meV_per_atom": 7, "magnetic_order": "none"}, "notes_on_the_results": {"notes": ["Within 1.5 eV of the Fermi level the density of states, per eV and atom and averaged over about 0.1 eV, is highest (1.68) at −0.90 eV. It stays above half of that from −2.48 to −0.33 eV, which reaches beyond those 1.5 eV. Within 1.5 eV of the Fermi level it is lowest (0.35) at +0.65 eV.", "The remaining notes are on the crystal's structure and ground state.", "The crystal lies 7 meV per atom above another structure of this formula, one from OQMD in space group Pm-3m."]}, "run_times": {"this_property": ["Our DFT code, r²SCAN single point with density of states (8 atoms, 392 k-points, 2,160-point k-mesh for the density of states): 45 s on 16 vCPUs (Intel Xeon)."]}}